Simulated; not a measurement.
{"material": "amorphous Si₆₄Al₂₁B₁₅ oxynitride with 47% N", "family": "silicate glasses and oxynitrides", "design": {"base": "Si", "second": "B", "second_percent": 15, "third": "Al", "third_percent": 21, "fourth": null, "fourth_percent": 0, "nitrogen": 47}, "nominal_atomic_percent": {"Al": 8.49, "B": 6.06, "N": 28.0, "O": 31.57, "Si": 25.87}, "method": "One cell of this glass, which learned potentials quenched from the melt and DFT then relaxed. One cell's values scatter about the glass's. Springs kept the hot anions from pairing. So fast a quench leaves more disorder than a real glass has, and the composition may really crystallise or unmix. VASP then calculated the cells in r²SCAN+rVV10 at one k-point, without spin. A cell counts as relaxed if no force is over 0.15 eV/Å. A learned potential proposes how the ions follow a strain or a field, and directions in which it slides are pinned. That can leave one cell's modulus a fifth too high. The moduli are Voigt's averages, an upper bound. Neighbours are counted within 1.32 times the cation's usual distance to its three nearest anions, and their means are over the cations. The mean bond length averages each kind of bond's median. The formation energy is from the elements' crystals and molecules, whose runs had their own cutoff and k-meshes, with no correction. The electrons' responses are plain r²SCAN's. The spectrum is of independent electrons on a finer mesh, with the empty bands raised by HSE06's shift. Tauc's line is fitted where α is 30,000 to 200,000 per cm, and no gap is given where it ends well below the cells' lowest transitions. The index is at 633 nm, from ε∞ in a finite field, with that spectrum's dispersion.", "check_against_measurements": {"summary": "Against measurements on dense films and bulk glasses of oxides and oxynitrides, this method's mean error, and its root-mean-square error in a change, were: density 1% low and 5% (45 cases); Young's modulus 18% low and 21% (29 cases); index 1% high and 3% (34 cases); dielectric constant κ 3% low and 37% (76 cases); Tauc gap 13% low and 23% (31 cases, and 1 with no value). Over amorphous materials of all sorts, they were 1% high and 2% for 50 bond lengths, and 1% high and 13% for 53 coordination numbers. No formation energy or thermal conductivity was compared.", "properties": {"density": {"bar": "met", "least_change_taken_as_resolved": "12%"}, "Young's modulus": {"bar": "missed, with an error in a change of 21% (23% among films), against a bar of 11% and 64% for predicting no change", "least_change_taken_as_resolved": "26%"}, "refractive index": {"bar": "missed, with an error in a change of 4.1% among films, against a bar of 3.5% and 19% for predicting no change", "least_change_taken_as_resolved": "7%"}, "dielectric constant κ": {"bar": "missed, with an error in a change of 37% (45% among films), against a bar of 15% and 90% for predicting no change", "least_change_taken_as_resolved": "57%"}, "Tauc gap": {"bar": "missed, with an error in a change of 23%, against a bar of 9% and 39% for predicting no change", "least_change_taken_as_resolved": "26%"}, "mean bond length": {"bar": "missed, with an error in a change of 2.7% among films, against a bar of 2% and 22% for predicting no change", "least_change_taken_as_resolved": "4%"}, "mean coordination number": {"bar": "missed, with an error in a change of 13% (15% among films), against a bar of 10% and 69% for predicting no change", "least_change_taken_as_resolved": "17%"}}}, "caution": "Some of these results are doubtful; see the notes after them.", "atoms_in_the_cell": {"Al": 9, "B": 7, "N": 28, "O": 32, "Si": 25}, "density_g_per_cm3": 2.574, "youngs_modulus_gpa": 121.887, "mean_coordination": 3.805, "mean_bond_length_angstrom": 1.695, "formation_energy_ev_per_atom": -1.968, "static_dielectric_constant": 5.769, "refractive_index": 1.73, "tauc_gap_ev": 5.238, "bulk_modulus_gpa": 82.77, "shear_modulus_gpa": 48.577, "electronic_dielectric_constant": 2.93, "hse06_gap_between_levels_at_gamma_ev": 4.42, "failures": [], "structure_from_the_learned_potential": {"cubic_cell_side_angstrom": 10.767, "positions_angstrom": {"Al": [[6.201, 4.624, 6.034], [2.91, 1.563, 0.051], [0.736, 4.037, 10.384], [0.595, 10.458, 7.376], [5.199, 5.648, 8.737], [2.919, 10.094, 2.689], [5.555, 0.173, 8.978], [2.652, 6.691, 9.771], [0.14, 8.81, 10.132]], "B": [[2.292, 1.252, 4.183], [7.772, 5.878, 3.357], [4.183, 9.906, 0.752], [10.616, 8.373, 5.577], [4.954, 8.371, 9.667], [5.166, 2.885, 4.164], [9.036, 8.153, 0.905]], "N": [[7.873, 5.627, 6.236], [9.987, 9.061, 1.009], [2.957, 4.256, 2.749], [5.131, 4.288, 4.497], [9.18, 8.087, 5.285], [4.729, 3.191, 0.703], [8.399, 4.974, 2.71], [8.849, 1.196, 7.876], [9.069, 3.547, 7.67], [1.569, 5.261, 9.377], [8.699, 0.546, 10.504], [4.329, 9.708, 9.955], [5.222, 5.807, 6.954], [10.102, 4.959, 0.415], [10.658, 9.82, 5.877], [3.871, 0.502, 1.363], [6.832, 2.434, 9.501], [2.091, 3.225, 0.654], [8.315, 7.106, 0.506], [8.767, 2.646, 1.083], [10.727, 2.431, 9.791], [5.408, 0.211, 7.13], [3.948, 8.846, 1.655], [3.496, 6.057, 0.612], [7.212, 9.956, 8.548], [4.36, 7.416, 8.776], [6.341, 2.9, 6.867], [6.448, 8.249, 6.391]], "O": [[3.52, 2.133, 7.205], [2.188, 9.897, 7.837], [1.86, 2.076, 5.181], [6.309, 5.607, 10.099], [1.955, 0.254, 10.16], [6.096, 8.226, 10.36], [4.437, 4.113, 9.011], [1.953, 1.733, 2.925], [10.261, 9.937, 8.838], [10.504, 5.736, 7.17], [3.713, 7.963, 5.949], [1.919, 8.437, 9.999], [3.996, 6.652, 3.294], [2.11, 6.619, 7.374], [0.07, 3.628, 2.563], [1.258, 9.62, 2.557], [6.377, 1.029, 0.922], [2.655, 5.62, 5.09], [7.804, 10.454, 5.666], [4.783, 1.878, 4.995], [9.478, 10.26, 3.459], [5.882, 6.833, 1.674], [2.924, 0.078, 4.264], [4.38, 1.516, 9.593], [7.179, 6.82, 4.046], [1.518, 3.911, 7.053], [10.423, 7.266, 9.692], [0.728, 1.551, 7.407], [0.972, 7.647, 5.316], [5.615, 2.358, 2.986], [8.559, 5.789, 8.911], [0.019, 0.803, 1.422]], "Si": [[6.64, 6.842, 0.263], [3.447, 4.366, 1.077], [8.987, 5.229, 7.432], [1.624, 3.229, 2.388], [9.937, 1.598, 0.298], [9.433, 4.11, 1.748], [4.27, 7.129, 1.78], [9.422, 6.147, 10.225], [5.183, 2.976, 9.81], [2.641, 9.804, 9.361], [7.658, 2.526, 7.882], [1.194, 5.339, 7.768], [2.38, 7.033, 5.832], [2.033, 2.447, 6.719], [4.964, 7.431, 6.889], [5.031, 1.77, 6.578], [3.755, 5.173, 3.975], [6.745, 9.914, 6.844], [5.108, 1.747, 1.625], [9.164, 9.826, 5.029], [10.126, 2.3, 8.208], [7.603, 1.79, 0.176], [7.722, 7.205, 5.605], [10.571, 10.162, 2.235], [8.68, 10.66, 8.945]]}}, "structure_relaxed_by_dft": {"cubic_cell_side_angstrom": 10.749, "positions_angstrom": {"Al": [[6.199, 4.624, 6.013], [2.886, 1.55, 0.059], [0.737, 4.028, 10.375], [0.61, 10.429, 7.351], [5.199, 5.64, 8.717], [2.928, 10.067, 2.695], [5.542, 0.199, 8.956], [2.647, 6.68, 9.737], [0.144, 8.797, 10.106]], "B": [[2.3, 1.241, 4.187], [7.73, 5.853, 3.352], [4.188, 9.897, 0.752], [10.605, 8.358, 5.557], [4.967, 8.374, 9.645], [5.153, 2.9, 4.146], [9.028, 8.125, 0.916]], "N": [[7.865, 5.617, 6.213], [9.975, 9.041, 1.012], [2.95, 4.255, 2.753], [5.143, 4.306, 4.463], [9.159, 8.078, 5.266], [4.748, 3.207, 0.719], [8.358, 4.935, 2.72], [8.831, 1.193, 7.863], [9.06, 3.536, 7.628], [1.569, 5.245, 9.364], [8.688, 0.541, 10.475], [4.33, 9.704, 9.931], [5.204, 5.789, 6.933], [10.091, 4.945, 0.432], [10.653, 9.805, 5.85], [3.867, 0.508, 1.368], [6.813, 2.418, 9.472], [2.099, 3.217, 0.66], [8.301, 7.075, 0.523], [8.75, 2.635, 1.08], [10.718, 2.425, 9.771], [5.385, 0.22, 7.101], [3.958, 8.835, 1.651], [3.478, 6.055, 0.607], [7.182, 9.943, 8.527], [4.375, 7.42, 8.747], [6.33, 2.893, 6.835], [6.44, 8.234, 6.377]], "O": [[3.499, 2.138, 7.213], [2.206, 9.882, 7.806], [1.848, 2.073, 5.176], [6.3, 5.6, 10.079], [1.944, 0.24, 10.145], [6.079, 8.213, 10.382], [4.429, 4.114, 8.999], [1.965, 1.726, 2.927], [10.252, 9.914, 8.804], [10.483, 5.751, 7.155], [3.714, 7.952, 5.939], [1.924, 8.415, 9.966], [3.959, 6.659, 3.296], [2.104, 6.626, 7.382], [0.066, 3.598, 2.563], [1.268, 9.595, 2.558], [6.362, 1.021, 0.912], [2.663, 5.6, 5.111], [7.787, 10.448, 5.652], [4.709, 1.924, 4.987], [9.463, 10.256, 3.449], [5.865, 6.789, 1.689], [2.929, 0.064, 4.274], [4.358, 1.525, 9.593], [7.143, 6.81, 4.035], [1.478, 3.902, 7.044], [10.398, 7.254, 9.679], [0.726, 1.535, 7.399], [0.975, 7.622, 5.298], [5.63, 2.329, 2.997], [8.547, 5.76, 8.897], [0.031, 0.802, 1.414]], "Si": [[6.631, 6.823, 0.283], [3.451, 4.366, 1.079], [8.974, 5.218, 7.411], [1.626, 3.22, 2.392], [9.923, 1.59, 0.293], [9.41, 4.095, 1.757], [4.254, 7.121, 1.78], [9.407, 6.127, 10.217], [5.173, 2.979, 9.804], [2.65, 9.787, 9.335], [7.644, 2.521, 7.854], [1.184, 5.339, 7.762], [2.379, 7.024, 5.832], [2.015, 2.445, 6.712], [4.959, 7.416, 6.884], [5.002, 1.775, 6.56], [3.75, 5.174, 3.973], [6.723, 9.902, 6.823], [5.104, 1.749, 1.628], [9.149, 9.819, 5.019], [10.109, 2.293, 8.191], [7.591, 1.777, 0.171], [7.708, 7.199, 5.586], [10.562, 10.141, 2.23], [8.659, 10.626, 8.921]]}}, "notes_on_the_results": {"known_limit": "Over the 6 cells of amorphous Si₆₄Al₂₁B₁₅ oxynitride with 47% N, 6 of the 37 B atoms have only two neighbours. The learned potential's fast quench often leaves such atoms, so boron's coordination here, and the properties that depend on it, needn't be a real glass's."}, "run_times": ["melt and quench on the learned potential PET-MAD-S 1.6 (with VASP's single points, to correct its pressure), 6 runs (99 to 104 atoms): 2,758 to 9,172 s each on 4 vCPUs (AMD EPYC, Intel Xeon).", "r²SCAN+rVV10 relaxation in VASP, 6 runs (99 to 104 atoms): 303 to 426 s each on 16 vCPUs (AMD EPYC).", "r²SCAN response to a field in VASP, 4 runs (99 to 104 atoms): 554 to 1,189 s each on 16 vCPUs (AMD EPYC, Intel Xeon).", "r²SCAN+rVV10 force constants in VASP, 4 runs (99 to 104 atoms): 430 to 981 s each on 16 vCPUs (AMD EPYC, Intel Xeon).", "r²SCAN+rVV10 elastic constants in VASP, 6 runs (99 to 104 atoms): 610 to 1,594 s each on 16 vCPUs (AMD EPYC, Intel Xeon).", "HSE06 levels in VASP, 4 runs (99 to 104 atoms): 75 to 137 s each on 16 vCPUs (AMD EPYC, Intel Xeon).", "r²SCAN optical spectrum in VASP, 4 runs (99 to 104 atoms): 445 to 657 s each on 16 vCPUs (AMD EPYC).", "r²SCAN response to a field in VASP (again, by damped steps, as the Born charges had missed their sum rule) (104 atoms): 1,500 s on 16 vCPUs (AMD EPYC)."]}